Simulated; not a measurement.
{"formula": "Y2IrAu3Al4", "space_group": "P-4m2", "property": "optical response and colour of a metal", "method": {"name": "r²SCAN", "program": "dft", "known_error": "In our tests on 21 metals, its reflectance near 633 nm missed the measured one by 4 percentage points in the median, but by 19 to 28 in copper, TiN and AuAl₂, and in an earlier test by 38 in VN."}, "notes": ["The spectrum is that of independent particles, without local fields or spin–orbit coupling. The free electrons' damping isn't calculated, but taken as 0.1 eV. The transitions between bands are smeared by 0.1 eV, and their lifetimes, which would smooth peaks and dips, are left out.", "A reflectance is a flat surface's at normal incidence, and the colour is that of its mirror reflection in daylight. They and ε are means over polarisations. The film is free-standing and has that mean ε, and the sunlight is AM1.5G. The sphere is far smaller than the wavelength, and a value for a range is a mean over photon energy.", "r²SCAN puts the filled d bands of Au too high, so any transitions from them begin too low, in a true metal by some tenths of an eV.", "The lowest plasmon is taken as the first energy at which ε₁ rises through zero with an ε₂ under 2, or under 5 if that zero is sharp. The strongest peak of energy loss can lie far higher. Over 8 eV ε₁ often grazes zero, so the plasmon can be many eV wide, and another zero could have counted. Its energy hasn't been tested against measurement."], "structure": {"cell": {"a": 4.22, "c": 10.61}, "sites": [["Y", "2g", 0, 0.5, 0.2455], ["Ir", "1a", 0, 0, 0], ["Au", "1b", 0.5, 0.5, 0], ["Au", "2g", 0, 0.5, 0.639], ["Al", "1c", 0.5, 0.5, 0.5], ["Al", "1d", 0, 0, 0.5], ["Al", "2g", 0, 0.5, 0.8723]], "relaxed_in": "r²SCAN", "starting_structure": "a calculated one from the Alexandria database"}, "values": {"unscreened_plasma_energy_of_free_electrons_eV": 4.4, "least_unscreened_plasma_energy_over_polarisations_eV": 3.16, "polarisation_of_plasmon_and_onset": "across c", "lowest_plasmon_eV": 15.0, "interband_onset_eV": null, "reflectance_percent": {"450 nm": 44, "550 nm": 48, "633 nm": 58, "650 nm": 59}, "permittivity_at_633_nm": {"ε1": -5.5, "ε2": 13}, "interband_ε2": {"0.5 eV": 76, "0.75 eV": 50, "1 eV": 34, "1.25 eV": 23, "1.5 eV": 17, "2 eV": 12, "3 eV": 9.2, "5 eV": 7.3}, "plasmonic_quality_−ε1/ε2_at_633_nm": 0.42, "colour_CIELAB": {"L*": 76, "a*": 4, "b*": 6, "C*": 7}, "sunlight_absorbed_by_an_opaque_piece_percent": 39, "daylight_through_a_10_nm_film_percent": 36, "width_of_hyperbolic_range_eV": 0.0, "absorption_of_a_small_sphere_in_water_um2_per_um3": {"400 to 700 nm": 22, "700 to 1350 nm": 6.1}, "mean_interband_ε2_from_800_to_2500_nm": 37}, "ground_state": {"method": "r²SCAN", "program": "dft", "energy_above_hull_meV_per_atom": 69, "magnetic_order": "none"}, "notes_on_the_results": {"notes": ["The free electrons' plasma energy is 4.40 eV (4.9 across c and 3.2 along c). The plasmon is given for light polarised across c, where the crystal conducts best. That polarisation's ε₁ first rises through zero at 3.09 eV, but with an ε₂ of 8.9 that is too damped to count as a plasmon. The lowest zero that is sharp, or has little loss, is the plasmon at 15.00 eV.", "Up to 8 eV, the mean ε₂ of the transitions between bands has a local peak of 11 at 3.8 eV. For light polarised across c, the ε₂ of the transitions between bands is already over 1 at 0.3 eV, the lowest energy that is looked at, so no onset is given. A clear window, in which it stays under 1 just above the plasmon, is looked for only where the plasmon lies under 5 eV.", "At 633 nm, by axis, ε is −3.9 + 15i across c and −8.9 + 9.8i along c. Depending on the polarisation, it reflects 55% across c and 66% along c, a contrast of 11 points.", "The absorption of a small sphere of it in water has no strong, clear peak between 0.5 and 5 eV, but rises to 71 μm² per μm³ by 5 eV. The sphere's plasmon needs ε₁ near −3.5 and a small ε₂.", "From 3.99 eV to 4.41 eV, ε₁ is negative for one polarisation and positive for another, and that is the widest of several such stretches. But to count as hyperbolic it has to be larger in size than ε₂ in both, and no such range is 0.05 eV wide. Within that stretch it comes nearest at 4.28 eV, where ε is −1.5 + 10i across c and 1.7 + 12i along c."]}, "run_times": {"this_property": ["r²SCAN single point with independent-particle optics (10 atoms, 300 k-points, 75-point k-mesh for the optics, 128 bands, k·p interpolation between the k-points): 72 s on 4 vCPUs (Intel Xeon)."]}}